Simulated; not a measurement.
{"material": "amorphous SiO₂/largely crystalline HfO₂ with an oxide layer of 50% Ag and 50% Mg", "family": "dipole layers between amorphous silica and largely crystalline hafnia", "design": {"dopant": "Mg", "codopant": "Ag", "share": 50}, "added_cations_1e14_per_cm2": {"Ag": 3.63, "Mg": 3.63}, "method": "Learned potentials made this structure. NEP89 quenched the two films, and PET-MAD relaxed them, and then, with every mass set to 25 u, melted the middle of the stack at 5000 K, held it at 3200 K for 4.5 ps, cooled it to 1400 K in 9 ps and then to 100 K, and relaxed it. r²SCAN at 500 eV (PAW, Γ point, dipole correction) then relaxed it for up to 12 steps, towards 0.12 eV/Å. Atoms tagged 0 stayed where the potentials put them, and those tagged 2 moved as one body. The undoped stacks' and crystalline oxides' values were calculated beforehand in the DFT code, with the same PAW files. A threshold shift is the vacuum step of a blank, which is the same stack with a layer of HfO₂, less this stack's.", "check_against_measurements": "This method missed its check: for six elements, differences between mean shifts were 0.32 V off, where 0.25 was allowed and predicting no change gives 0.44. That supports a large change's direction, and not its size. The other quantities are unchecked. No measured shift was compared for Ag.", "limits": "There is no silicon channel, gate metal or fixed charge, and the layer was put at the interface by hand. The potentials have no explicit long-range electrostatics. PET-MAD's energies favour large dipoles more than r²SCAN's do, so it probably exaggerates differences between layers. The slab's free faces can set its gap. The melt's height is fixed by an assumed volume for each oxide, which the added thickness mostly repeats.", "note": "This is one small glass. Its step scatters from glass to glass by 0.6 to 1.2 V, depending on the layer, so only the mean of many is a prediction. A state's shares are as the DFT code divides it among the atoms, and another division would give other shares.", "zero_of_the_shifts": "The blank only adds HfO₂ to HfO₂, which should shift nothing, yet its vacuum step lies 0.26 ± 0.05 V from that of the stack with no layer, for an unknown cause. So the zero of these shifts is unsure by about that much, and those from the blank were mostly more negative than the measured ones.", "threshold_shift_of_all_cells_V": {"mean": -0.776, "standard_error": 0.081, "cells": 123, "mean_from_the_stack_with_no_layer": -0.506}, "r2SCAN": {"vacuum_step_hafnia_less_silica_eV": -0.878, "slab_gap_eV": 3.158, "highest_filled_state_shares": {"O": 0.49, "Si": 0.01, "Hf": 0.02, "Mg": 0.0, "Ag": 0.47}, "lowest_empty_state_shares": {"O": 0.46, "Si": 0.03, "Hf": 0.07, "Mg": 0.05, "Ag": 0.38}, "threshold_shift_V": -0.138, "largest_force_left_eV_per_angstrom": 0.115, "dopants": {"Ag": {"effective_coordination_number": 2.77, "oxygen_bond_angstrom": 2.285, "share_of_its_oxygens_on_Si": 0.75, "share_of_its_oxygens_on_Hf": 0.42}, "Mg": {"effective_coordination_number": 4.03, "oxygen_bond_angstrom": 1.983, "share_of_its_oxygens_on_Si": 0.47, "share_of_its_oxygens_on_Hf": 0.71}}, "Si_O_Si_bridges": 40, "oxygens_on_one_Si": 16, "O_O_bonds": 0}, "structure_from_the_learned_potentials": {"cell_angstrom": [10.5, 10.5, 29.0], "elements": "O Si O O O Si Si Si Si O O Si O O O O Si O O O O O O Si O Si O O O O O Si O O O O Si O O Si O O Si O Si Si O O O Si Si Si Si O Si Si O Si O O O Si Si O O O O O O O O O O Hf O O O Hf Hf Hf O O O Hf O O O O Hf Hf Hf Hf O Hf Hf O O O O O Hf Hf O O O Hf Hf Hf O O O O O O O Hf O O O O O O O Hf O O Hf Hf Hf O O Hf O O O O Hf O O O O O O Hf O Mg Ag Ag Mg Mg O O O Mg Ag O Ag O", "tags": "10011101111111000001100011010111011110101011100001010001110100000111000122221112212121111111212211222121222122221112111221121212211122112211221211111111111111", "positions_angstrom": [[5.464, 8.824, 9.622], [4.524, 10.298, 6.104], [1.972, 4.996, 6.65], [3.466, 0.049, 10.137], [4.553, 3.961, 10.912], [3.863, 0.42, 16.614], [3.104, 3.962, 7.22], [1.097, 3.801, 13.511], [5.867, 7.327, 10.118], [0.784, 8.485, 10.628], [6.098, 8.813, 13.741], [0.686, 9.21, 12.105], [4.304, 0.955, 12.43], [8.039, 4.524, 11.314], [4.598, 0.019, 7.742], [3.506, 0.895, 5.441], [0.924, 6.164, 7.115], [7.426, 4.479, 6.497], [9.435, 8.549, 8.814], [2.196, 3.084, 12.603], [7.378, 0.622, 12.433], [1.912, 10.171, 7.046], [0.801, 6.593, 8.684], [9.848, 1.529, 6.448], [0.958, 8.104, 13.208], [5.017, 7.915, 12.868], [3.828, 8.836, 5.88], [9.338, 2.12, 11.516], [4.62, 3.964, 6.553], [7.368, 6.575, 14.872], [4.709, 6.322, 9.655], [10.408, 7.554, 9.655], [3.237, 8.404, 8.398], [1.928, 9.469, 19.756], [8.141, 8.981, 15.432], [4.192, 6.829, 13.697], [3.362, 10.336, 11.744], [7.57, 10.186, 7.697], [1.71, 5.067, 14.293], [2.565, 8.672, 6.924], [9.775, 10.013, 12.253], [9.697, 3.078, 6.855], [9.017, 3.559, 12.187], [3.952, 8.902, 12.161], [6.801, 8.118, 15.079], [2.15, 1.126, 6.324], [9.974, 0.565, 7.761], [9.91, 5.659, 6.731], [6.497, 2.114, 7.084], [4.738, 4.712, 9.554], [7.138, 0.727, 6.514], [8.746, 0.592, 11.589], [8.919, 4.444, 7.203], [8.658, 4.427, 8.821], [4.135, 9.626, 9.027], [8.333, 5.49, 10.03], [7.236, 6.616, 9.605], [9.202, 2.677, 14.95], [6.092, 4.233, 8.699], [1.817, 10.396, 12.143], [2.488, 2.455, 7.22], [8.942, 10.105, 8.579], [6.124, 3.7, 7.156], [1.508, 7.546, 6.441], [8.492, 1.073, 5.669], [5.975, 7.277, 11.73], [8.576, 0.181, 10.033], [9.583, 6.43, 10.477], [3.309, 4.565, 8.685], [6.03, 0.002, 5.568], [0.724, 1.404, 5.591], [10.444, 4.322, 12.416], [3.589, 2.881, 21.741], [5.339, 3.997, 22.023], [0.092, 5.407, 21.541], [5.332, 5.368, 23.492], [1.546, 7.373, 15.9], [6.911, 0.33, 19.493], [7.135, 5.7, 19.494], [7.092, 1.414, 23.132], [7.09, 0.158, 21.55], [5.491, 4.187, 19.937], [1.838, 0.118, 23.504], [5.407, 3.054, 18.347], [7.086, 8.131, 21.733], [5.35, 6.704, 19.563], [9.724, 1.348, 18.046], [1.51, 6.85, 19.005], [1.821, 8.352, 17.493], [3.54, 0.352, 19.481], [3.368, 5.931, 19.361], [10.342, 5.739, 19.444], [3.577, 5.408, 21.541], [8.09, 5.593, 16.525], [8.843, 3.996, 22.025], [8.836, 5.371, 23.492], [1.782, 4.414, 19.827], [6.912, 4.434, 17.753], [8.844, 0.118, 23.502], [5.34, 0.119, 23.505], [5.337, 9.249, 22.032], [5.596, 8.202, 18.1], [3.586, 0.157, 21.548], [3.718, 4.469, 17.97], [0.092, 2.881, 21.743], [3.583, 6.659, 23.126], [1.84, 3.998, 22.029], [0.187, 0.172, 19.385], [0.091, 0.159, 21.544], [0.085, 8.133, 21.736], [5.343, 2.561, 23.552], [1.832, 7.812, 23.556], [8.797, 6.791, 19.937], [3.645, 7.53, 17.98], [5.411, 9.44, 19.939], [3.59, 1.412, 23.132], [10.447, 9.366, 17.73], [1.839, 1.473, 19.374], [5.597, 8.134, 16.116], [1.842, 2.561, 23.559], [5.337, 7.809, 23.554], [0.289, 2.806, 14.562], [4.582, 10.098, 17.833], [7.084, 6.662, 23.121], [8.86, 4.144, 19.776], [7.082, 5.407, 21.537], [5.879, 1.013, 13.694], [8.837, 9.249, 22.028], [0.091, 1.41, 23.132], [5.126, 1.586, 19.76], [7.234, 9.698, 17.856], [8.84, 10.308, 16.85], [7.093, 2.882, 21.738], [8.833, 7.811, 23.553], [2.447, 10.148, 16.595], [9.773, 5.675, 17.508], [1.835, 9.249, 22.029], [3.585, 8.132, 21.742], [4.806, 0.565, 15.335], [3.737, 1.885, 17.454], [1.836, 5.369, 23.503], [8.84, 2.562, 23.559], [7.064, 1.881, 18.19], [0.085, 6.663, 23.126], [8.379, 3.275, 13.655], [2.291, 3.09, 18.472], [5.639, 5.042, 13.886], [10.049, 7.943, 14.985], [4.071, 2.958, 12.406], [8.648, 3.021, 18.103], [8.809, 10.062, 19.954], [7.242, 6.926, 17.785], [8.794, 3.655, 16.167], [2.244, 6.959, 14.108], [2.711, 4.846, 16.136], [8.718, 1.183, 15.343], [1.86, 4.235, 10.596], [5.558, 2.877, 13.704]]}, "structure_after_r2SCAN": {"cell_angstrom": [10.5, 10.5, 29.0], "elements": "O Si O O O Si Si Si Si O O Si O O O O Si O O O O O O Si O Si O O O O O Si O O O O Si O O Si O O Si O Si Si O O O Si Si Si Si O Si Si O Si O O O Si Si O O O O O O O O O O Hf O O O Hf Hf Hf O O O Hf O O O O Hf Hf Hf Hf O Hf Hf O O O O O Hf Hf O O O Hf Hf Hf O O O O O O O Hf O O O O O O O Hf O O Hf Hf Hf O O Hf O O O O Hf O O O O O O Hf O Mg Ag Ag Mg Mg O O O Mg Ag O Ag O", "tags": "10011101111111000001100011010111011110101011100001010001110100000111000122221112212121111111212211222121222122221112111221121212211122112211221211111111111111", "positions_angstrom": [[5.444, 8.796, 9.631], [4.524, 10.298, 6.104], [1.972, 4.996, 6.65], [3.515, 0.059, 10.158], [4.525, 3.863, 10.882], [3.95, 0.788, 16.75], [3.104, 3.962, 7.22], [1.105, 3.991, 13.644], [5.852, 7.322, 10.191], [0.777, 8.494, 10.648], [6.134, 8.971, 13.812], [0.683, 9.277, 12.101], [4.309, 1.01, 12.491], [8.069, 4.534, 11.333], [4.598, 0.019, 7.742], [3.506, 0.895, 5.441], [0.924, 6.164, 7.115], [7.426, 4.479, 6.497], [9.435, 8.549, 8.814], [2.24, 3.256, 12.799], [7.389, 0.721, 12.441], [1.912, 10.171, 7.046], [0.801, 6.593, 8.684], [9.848, 1.529, 6.448], [0.948, 8.214, 13.249], [5.071, 8.026, 12.964], [3.828, 8.836, 5.88], [9.383, 2.18, 11.567], [4.62, 3.964, 6.553], [7.357, 6.815, 15.034], [4.7, 6.284, 9.777], [10.414, 7.561, 9.661], [3.237, 8.404, 8.398], [1.992, 9.86, 19.936], [8.184, 9.24, 15.558], [4.254, 6.973, 13.855], [3.39, 10.385, 11.773], [7.57, 10.186, 7.697], [1.683, 5.291, 14.408], [2.565, 8.672, 6.924], [9.775, 10.076, 12.246], [9.697, 3.078, 6.855], [9.056, 3.618, 12.245], [3.96, 8.956, 12.242], [6.838, 8.369, 15.207], [2.15, 1.126, 6.324], [9.974, 0.565, 7.761], [9.91, 5.659, 6.731], [6.497, 2.114, 7.084], [4.731, 4.681, 9.566], [7.138, 0.727, 6.514], [8.754, 0.664, 11.588], [8.919, 4.444, 7.203], [8.658, 4.427, 8.821], [4.135, 9.626, 9.027], [8.339, 5.486, 10.044], [7.215, 6.602, 9.667], [9.197, 2.914, 15.068], [6.092, 4.233, 8.699], [1.828, 10.451, 12.108], [2.488, 2.455, 7.22], [8.942, 10.105, 8.579], [6.124, 3.7, 7.156], [1.508, 7.546, 6.441], [8.492, 1.073, 5.669], [5.98, 7.353, 11.806], [8.595, 0.23, 10.028], [9.588, 6.434, 10.47], [3.309, 4.565, 8.685], [6.03, 0.002, 5.568], [0.724, 1.404, 5.591], [10.467, 4.412, 12.49], [3.651, 3.317, 21.909], [5.401, 4.434, 22.19], [0.154, 5.844, 21.709], [5.394, 5.805, 23.659], [1.663, 7.713, 15.987], [6.967, 0.702, 19.655], [7.203, 6.086, 19.648], [7.154, 1.851, 23.3], [7.152, 0.594, 21.718], [5.528, 4.603, 20.094], [1.9, 0.555, 23.672], [5.463, 3.431, 18.523], [7.148, 8.568, 21.901], [5.427, 7.115, 19.719], [9.76, 1.661, 18.165], [1.574, 7.227, 19.133], [1.887, 8.686, 17.602], [3.592, 0.717, 19.641], [3.454, 6.324, 19.515], [10.41, 6.11, 19.596], [3.639, 5.845, 21.709], [8.146, 5.898, 16.68], [8.904, 4.433, 22.193], [8.898, 5.808, 23.66], [1.868, 4.808, 19.985], [6.996, 4.774, 17.936], [8.906, 0.555, 23.67], [5.401, 0.556, 23.673], [5.398, 9.686, 22.2], [5.669, 8.582, 18.24], [3.648, 0.593, 21.716], [3.783, 4.874, 18.098], [0.153, 3.318, 21.911], [3.644, 7.096, 23.294], [1.902, 4.435, 22.197], [0.253, 0.535, 19.532], [0.153, 0.596, 21.712], [0.147, 8.57, 21.904], [5.405, 2.998, 23.72], [1.894, 8.248, 23.724], [8.867, 7.178, 20.04], [3.713, 7.924, 18.141], [5.47, 9.835, 20.101], [3.652, 1.848, 23.3], [10.531, 9.689, 17.9], [1.904, 1.851, 19.475], [5.648, 8.512, 16.251], [1.904, 2.998, 23.727], [5.399, 8.246, 23.722], [0.293, 3.029, 14.713], [4.692, 10.509, 17.986], [7.146, 7.098, 23.289], [8.927, 4.526, 19.946], [7.144, 5.844, 21.705], [5.908, 1.123, 13.743], [8.899, 9.686, 22.196], [0.153, 1.847, 23.3], [5.146, 1.984, 19.917], [7.314, 10.041, 18.029], [8.911, 10.579, 17.0], [7.155, 3.319, 21.906], [8.894, 8.248, 23.721], [2.536, 10.501, 16.78], [9.84, 5.954, 17.652], [1.897, 9.686, 22.197], [3.647, 8.569, 21.91], [4.868, 0.829, 15.439], [3.825, 2.287, 17.524], [1.898, 5.806, 23.671], [8.902, 2.998, 23.727], [7.115, 2.252, 18.389], [0.147, 7.1, 23.294], [8.398, 3.383, 13.711], [2.351, 3.486, 18.602], [5.507, 5.124, 14.124], [10.138, 8.304, 15.134], [4.076, 3.009, 12.472], [8.711, 3.362, 18.249], [8.872, 10.451, 20.118], [7.293, 7.262, 17.9], [8.77, 3.94, 16.24], [2.272, 7.161, 14.19], [2.79, 5.16, 16.223], [8.737, 1.426, 15.494], [1.886, 4.274, 10.699], [5.598, 2.988, 13.725]]}, "run_times": ["melt and quench of 2 cells with the learned potential PET-MAD, 64 runs (158 atoms): 2,712 to 5,168 s each on 4 vCPUs (AMD EPYC, Intel Xeon).", "r²SCAN relaxation, 124 runs (158 atoms): 103 to 993 s each on 16 vCPUs (AMD EPYC, Intel Xeon).", "HSE06 single point, 3 runs (158 atoms): 887 to 1,082 s each on 16 vCPUs (Intel Xeon)."]}